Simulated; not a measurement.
{"formula": "PtZnSi", "space_group": "Pnma", "property": "plasma frequency and Fermi velocity", "method": {"name": "r²SCAN", "program": "The DFT code and BoltzTraP2 26.3.1", "known_error": "In our tests on 28 metals, its plasma frequencies missed the measured ones by 13% in the median and were mostly too high, most of all in the magnets Fe and FeSn, at 1.7 and 2.6 times the measured."}, "notes": ["BoltzTraP2 interpolated the bands from 200 irreducible k-points. The sums over the Fermi surface are at 300 K, without spin–orbit coupling. The plasma frequency is Drude's, unscreened. All electrons are taken to have one mean free path λ, which isn't calculated. Correlations that make electrons heavier are left out."], "values": {"plasma_frequency_eV": 4.53, "rms_fermi_velocity_1e5_m_per_s": 7.47, "resistivity_times_mean_free_path_1e-16_ohm_m2": 19.0, "lowest_plasma_frequency_eV": 4.02, "highest_plasma_frequency_eV": 5.06, "resistivity_times_mean_free_path_along_best_axis_1e-16_ohm_m2": 15.5, "resistivity_times_mean_free_path_along_worst_axis_1e-16_ohm_m2": 24.9}, "structure": {"cell": {"a": 6.089, "b": 3.734, "c": 7.832}, "sites": [["Pt", "4c", 0.217, 0.25, 0.1515], ["Zn", "4c", 0.4577, 0.25, 0.8514], ["Si", "4c", 0.3397, 0.25, 0.4533]], "relaxed_in": "r²SCAN", "starting_structure": "a calculated one from the Alexandria database"}, "ground_state": {"method": "r²SCAN", "program": "dft", "energy_above_hull_meV_per_atom": 37, "magnetic_order": "none"}, "notes_on_the_results": {"notes": ["The plasma frequency is 5.06 eV along b, 4.43 along a and 4.02 along c, with a root mean square of 4.53. On their own k-mesh, these sums have 0.21 states per eV and atom at the Fermi level.", "The resistivity times λ is 15.5 × 10⁻¹⁶ Ω m² along b, 18.8 along a and 24.9 along c, with a harmonic mean of 19.0.", "The remaining notes are on the crystal's structure and ground state.", "The crystal lies 37 meV per atom above another structure of this formula, one built by analogy with a form of PtBeSi, in space group Pnma too but with its atoms arranged differently."]}, "run_times": {"this_property": ["r²SCAN single point with band energies, 3 runs (12 atoms, 240 k-points): from 11 s (bands at 200 k-points) to 16 s (bands at 90 k-points) on 16 vCPUs, summing to 39 s.", "BoltzTraP2, band interpolation and Boltzmann transport, 2 runs (12 atoms, 6 bands): 9 s (90 irreducible k-points) and 11 s (200 irreducible k-points) on 4 vCPUs (AMD EPYC).", "Together these used 12 vCPU-minutes."]}}